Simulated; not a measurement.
{"formula": "MgV6O15", "space_group": "Cm", "property": "surface energy and work function", "of": {"face": "(1 0 0)", "terminations": ["half a plane of O, with O at 0.88 Å and O at 1.44 Å beneath it as cut", "half a plane of O, with O at 0.91 Å and Mg at 1.00 Å beneath it as cut"]}, "method": {"name": "r²SCAN on a slab", "program": "dft", "known_error": "In our r²SCAN tests on four faces of Fe and Ni, work functions were 0.25 to 1.0 eV too low, and Fe's mean surface energy matched measurement; other magnets' are untested."}, "notes": ["The slab was started in the crystal's magnetic order, and no other was tried at the face.", "The surface stress is rough: in our test on one face of a metal, it went from 0.8 to 1.9 N/m with the mesh and the thickness.", "The moments are sizes, for each element's outermost atoms, however deep those lie. Each is within a sphere whose radius is about 0.4 of its atom's shortest bond, so a change in that bond at the face changes the value by that alone.", "The cut leaves half of one plane on each side, and a face that ends in a whole plane can have very different values.", "The slab's two sides differ, so its energy and stress are their means, and any pair of numbers is in the order of the terminations.", "The slab's atoms weren't shaken in DFT, so any distortion that orders the orbitals at the face may have been missed. In our tests with a U on six faces whose ions have a choice of orbitals, shaking lowered two surface energies, by 12 and 23%.", "The slab is bare and stoichiometric. A learned potential (PET-OMat) chose its cut and starting positions, from which r²SCAN relaxed it, with its middle held. A reconstruction may have been missed, and no other thickness was tried.", "The remaining notes are on the crystal's structure and ground state.", "Without a U, r²SCAN can turn an insulating oxide or halide with moments into a metal.", "r²SCAN can give a metal moments that are too large, or that the real one lacks, and can choose the wrong order."], "caution": "Some of these results are doubtful; see the notes after them.", "values": {"mean_surface_energy_J_per_m2": 0.51, "work_function_eV": [7.16, 5.6], "mean_tensile_surface_stress_averaged_over_directions_N_per_m": 0.2, "outer_atoms_move_out_from_slab_middle_A": [{"O": 0.07}, {"O": 0.25}], "moment_within_spheres_of_topmost_atoms_μB": [{"V": 0.01}, {"V": {"least": 0.15, "greatest": 0.93}}], "their_moment_within_spheres_in_the_crystal_μB": [{"V": 0.29}, {"V": 0.2}]}, "structure": {"cell": {"a": 15.213, "b": 3.617, "c": 10.192, "beta": 107.85}, "sites": [["Mg", "2a", -0.0043, 0, 0.0029], ["V", "2a", 0.089, 0, 0.5738], ["V", "2a", 0.1473, 0, 0.2724], ["V", "2a", 0.3033, 0, 0.5558], ["V", "2a", 0.5372, 0, 0.7764], ["V", "2a", 0.7192, 0, 0.0878], ["V", "2a", 0.7627, 0, 0.7814], ["O", "2a", 0.0357, 0, 0.204], ["O", "2a", 0.058, 0, 0.7595], ["O", "2a", 0.1631, 0, 0.4619], ["O", "2a", 0.1798, 0, 0.0969], ["O", "2a", 0.241, 0, 0.7356], ["O", "2a", 0.3156, 0, 0.4072], ["O", "2a", 0.4269, 0, 0.6749], ["O", "2a", 0.5275, 0, 0.9429], ["O", "2a", 0.6092, 0, 0.6368], ["O", "2a", 0.6802, 0, 0.2563], ["O", "2a", 0.6929, 0, 0.9024], ["O", "2a", 0.7917, 0, 0.6032], ["O", "2a", 0.8271, 0, 0.1407], ["O", "2a", 0.866, 0, 0.8899], ["O", "2a", 0.9898, 0, 0.4681]], "relaxed_in": "r²SCAN", "starting_structure": "a calculated one from the Materials Project", "slab": {"atoms": 88, "thickness_A": 14.5, "surface_cell": {"a": 7.23, "b": 10.19, "gamma": 90.0}}}, "ground_state": {"method": "r²SCAN", "program": "dft", "energy_above_hull_meV_per_atom": 52, "magnetic_order": "ferromagnetic", "kind_of_order_is_decided_in_this_method": false}, "notes_on_the_results": {"notes": ["Relaxed in a learned potential, the crystal itself gains a little by distorting, which may have lowered this surface energy by up to 0.02 J/m².", "The cut breaks 2.7 Mg–O (1.96 Å) and 2.7 V–O (1.68 to 1.90 Å) bonds per nm², for the two new faces together.", "In r²SCAN+U (U = 1 eV on V) the crystal is a metal. Here it's relaxed and cut without the U, which our slabs keep only for closed shells, or for magnets with a clear gap. The slab's d or f electrons may still have settled in other orbitals than the crystal's, which isn't checked directly.", "Another cut of this face gives 0.42 J/m², as the mean of its two sides.", "The remaining notes are on the crystal's structure and ground state.", "The magnetic order is undecided, since the lowest states are too close to rank with confidence.", "The ground state's Fermi level lies about 0.9 eV above a gap of about 1.3 eV, with 2 electrons between them for every 22 atoms."]}, "run_times": {"this_property": ["The learned potential PET-OMat, first guess at the structure, which DFT may not use (22 atoms): 11 s on 4 vCPUs (AMD EPYC).", "The learned potential PET-OMat, screening and relaxations of candidate slabs, 5 runs: from 10 s (at most 96 atoms) to 8.1 min (at most 96 atoms, 12 faces) on 16 vCPUs, summing to 18 min.", "r²SCAN relaxation in a fixed cell, 4 runs (spin-polarised, cell with vacuum): from 3.2 min (44 atoms, 40 k-points, 7 steps) to 34 min (132 atoms, 12 k-points, 35 steps) on 16 vCPUs (AMD EPYC), summing to 52 min.", "r²SCAN single point, 8 runs (spin-polarised): from 2.7 min (44 atoms, 90 k-points, cell with vacuum) to 7.7 min (132 atoms, 24 k-points, cell with vacuum) on 16 vCPUs, summing to 40 min.", "r²SCAN single point with band energies (132 atoms, 24 k-points, bands at 14 k-points, spin-polarised, cell with vacuum): 13 min on 16 vCPUs (AMD EPYC).", "Together these used 33 vCPU-hours.", "These runs were for 4 cuts of its faces together."]}}